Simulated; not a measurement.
{"formula": "Ni3B7O13I", "space_group": "F-43c", "property": "lattice thermal conductivity", "of": {"temperature_K": 300}, "method": {"name": "the phonons' Boltzmann equation with three-phonon, four-phonon and isotope scattering but none by spins, and wave-like tunnelling between branches, on forces from r²SCAN+U", "program": "The DFT code, phono3py 4.13 and FourPhonon 1.3, with our own scripts for the force constants", "known_error": "In our test of r²SCAN near 300 K on 7 crystals with such strongly damped phonons, it was typically a factor of 1.4 from the measured value, and mostly too low. None of those was a metal or a magnet, or held hydrogen."}, "notes": ["The crystal is taken as perfectly ordered, and any mixing of its elements on one kind of site, as in a solid solution, would usually lower the conductivity, and greatly if their masses differ widely.", "The conductivity is a mean over directions, for the perfect lattice as it is at 0 K, whether or not that survives to this temperature.", "The force constants were fitted to the forces in 30 randomly displaced supercells, with Born charges found by perturbation theory with PBEsol+U, on the crystal as relaxed in that, with a U of 6.2 eV on Ni.", "The strongest bonds set the cubic forces' share, which says little of a loosely held atom.", "The carriers' medians are weighted by the heat that each mode carries, and that of the free path needn't be the product of the other two. These medians follow whichever modes still carry the heat, so more scattering can raise them.", "Branches are counted from the lowest at each wavevector.", "The phonons' mesh has 125 wavevectors, and a listed mode's share of the heat is that of all its equivalent wavevectors together. The modes nearest Γ also stand for the longer waves that the mesh misses, so their shares, and those of the lowest frequencies, depend on the mesh.", "Tunnelling between branches is in the conductivity, and is left out of the shares of the heat and of the medians.", "The heat capacity and the diffusivity too are the vibrations' alone.", "Wavevectors q are in the reciprocal axes of the conventional cell.", "The values leave out spin–orbit coupling.", "The remaining notes are on the crystal's structure and ground state.", "In our tests on oxides of divalent Mn or Ni, the gap in r²SCAN with a U was mostly too narrow, by up to 1.8 eV.", "With spin–orbit coupling a gap in r²SCAN+U is usually too narrow, so it needn't be nearer the real one than the gap without.", "r²SCAN+U can choose the wrong magnetic order, or give one to a crystal that really has none."], "caution": "Some of these results are doubtful; see the notes after them.", "structure": {"cell": {"a": 12.051}, "sites": [["Ni", "24c", 0, 0.25, 0.25], ["B", "24d", 0.25, 0, 0], ["B", "32e", 0.0801, 0.0801, 0.0801], ["O", "8a", 0, 0, 0], ["O", "96h", 0.0183, 0.0977, 0.1799], ["I", "8b", 0.25, 0.25, 0.25]], "relaxed_in": "r²SCAN+U (U = 2.4 eV on Ni)", "starting_structure": "a calculated one from the Materials Project"}, "values": {"conductivity_W_per_m_K": 2.3, "isotopically_pure_conductivity_W_per_m_K": 2.4, "conductivity_in_100_nm_grains_W_per_m_K": 2.3, "frequency_below_which_heat_is_carried_in_100_nm_grains_cm-1": {"50%": 191, "90%": 697}, "percent_of_heat_by_the_lowest_three_branches_in_100_nm_grains": 4, "lattice_thermal_diffusivity_mm2_per_s": 0.94, "isochoric_heat_capacity_MJ_per_m3_K": 2.48, "heat_carriers": {"median_free_path_nm": 3.0, "median_speed_km_per_s": 2.5, "median_lifetime_ps": 1.1, "percent_of_heat_capacity_that_carries_half_the_heat": 5.5}, "frequency_below_which_heat_is_carried_cm-1": {"50%": 190, "90%": 683}, "percent_of_heat_by_frequency_cm-1": {"0 to 100": 16, "100 to 200": 38, "200 to 300": 21, "300 to 400": 5, "400 to 500": 3, "500 to 600": 4, "600 to 700": 3, "700 to 800": 4, "800 to 900": 3, "over 900": 3}, "percent_of_heat_by_branch": {"1": 0, "2": 1, "3": 2, "4": 3, "5": 3, "6": 0, "7 to 144": 90}, "modes_that_carry_the_most_heat": [{"branch": 15, "at": "q = (2/5, 2/5, 0)", "equivalent_wavevectors": 12, "frequency_cm-1": 159, "speed_km_per_s": 5.9, "lifetime_ps": 1.4, "percent_of_heat": 3.3}, {"branch": 20, "at": "q = (4/5, 2/5, 0)", "equivalent_wavevectors": 24, "frequency_cm-1": 191, "speed_km_per_s": 3.1, "lifetime_ps": 2.5, "percent_of_heat": 3.1}, {"branch": 5, "at": "q = (2/5, 2/5, 0)", "equivalent_wavevectors": 12, "frequency_cm-1": 72, "speed_km_per_s": 2.3, "lifetime_ps": 5.3, "percent_of_heat": 2.5}, {"branch": 13, "at": "q = (3/5, 1/5, 1/5)", "equivalent_wavevectors": 24, "frequency_cm-1": 130, "speed_km_per_s": 3.1, "lifetime_ps": 1.9, "percent_of_heat": 2.4}, {"branch": 14, "at": "q = (4/5, 2/5, 0)", "equivalent_wavevectors": 24, "frequency_cm-1": 152, "speed_km_per_s": 3.7, "lifetime_ps": 1.3, "percent_of_heat": 2.3}, {"branch": 14, "at": "q = (3/5, 3/5, 1/5)", "equivalent_wavevectors": 24, "frequency_cm-1": 149, "speed_km_per_s": 2.9, "lifetime_ps": 1.9, "percent_of_heat": 2.1}, {"branch": 21, "at": "q = (4/5, 2/5, 0)", "equivalent_wavevectors": 24, "frequency_cm-1": 217, "speed_km_per_s": 3.9, "lifetime_ps": 1.0, "percent_of_heat": 2.0}, {"branch": 14, "at": "q = (2/5, 0, 0)", "equivalent_wavevectors": 6, "frequency_cm-1": 142, "speed_km_per_s": 5.7, "lifetime_ps": 1.8, "percent_of_heat": 1.9}], "heat_capacity_weighted_anharmonic_linewidth_percent_of_frequency": 6.4, "that_linewidth_without_four_phonon_scattering_percent": 4.1, "cubic_forces_at_classical_thermal_displacements_percent_of_harmonic": 10, "four_phonon_percent_of_heat_carrying_phonons_scattering": 7, "tunnelling_percent_of_conductivity": 37}, "ground_state": {"method": "r²SCAN+U", "program": "dft", "energy_above_hull_meV_per_atom": 0, "magnetic_order": "antiferromagnetic"}, "notes_on_the_results": {"notes": ["Those differ slightly, which adds to the error of any difference between the runs, and can by itself fail a check.", "The forces are those of the antiferromagnetic state that was calculated, at 0 K. Its spins or orbitals then have less symmetry than the crystal, so the fit averages the force constants over their domains, and misses the harmonic forces by 0.7%. Heat that the spins carry is left out, and so is their scattering of phonons. That scattering would lower the lattice's part, above all where the spins are disordered. In our test at 300 K, MnF₂, MnO and MnTe, and NiO and Fe₂O₃ with a U, came out at 0.7 to 1.4 times their measured conductivities, but Cr₂O₃ at 3.4 times.", "The conductivity would be 9% higher without four-phonon scattering, and unchanged in the relaxation-time approximation.", "Our own correction for the longest sound waves, which phono3py's mesh samples poorly, gives 2% of the conductivity.", "The grains' walls are taken to scatter every phonon. The conductivity in grains includes 0.85 W/(m K) of tunnelling, which was calculated again with the walls' scattering added to the modes' widths.", "Tunnelling isn't calculated again for the mean values without four-phonon scattering and with one isotope of each element, but is held at 0.85 W/(m K).", "By the fitted force constants, the lowest optical mode at Γ is 42 cm⁻¹, with 64% of its kinetic energy on Ni and 35% on I; and the lowest mode of the waves that double the cell, at X, is 41 cm⁻¹, moving the atoms mostly across the wavevector, with 56% of its kinetic energy on Ni and 40% on I. A mode can be low because its atoms are heavy, so these shares needn't show which atom is held most loosely. But a separate calculation by frozen waves gave 31 cm⁻¹ for the lowest optical mode at Γ and 27 cm⁻¹ for the lowest mode of the waves that double the cell. So at least one of the two calculations is off there, and the conductivity may be too.", "At 300 K its phonons are strongly damped. Heat then also shifts their frequencies, which is left out, and can change the value by a third or more.", "The widths and the four-phonon share may be too high, and the conductivity too low, since the crystal has stiff bonds, with phonons up to 1261 cm⁻¹, and where such bonds swing, as in a molecular ion, this method can overstate four-phonon scattering.", "A separate calculation of its harmonic spectrum, by frozen waves, found no imaginary mode at its own wavevectors.", "The remaining notes are on the crystal's structure and ground state.", "The ground state's band edges weren't searched for again with spin–orbit coupling, so its gap with that may be too wide."]}, "run_times": {"this_property": ["Drawing of randomly displaced supercells: 4 s on 4 vCPUs (AMD EPYC).", "r²SCAN+U single point, 34 runs (spin-polarised): from 29 s (144 atoms, 2 k-points) to 2.9 min (240 atoms, 4 k-points) on 16 vCPUs (AMD EPYC), summing to 46 min.", "PBEsol+U single point, 3 runs (48 atoms, spin-polarised): from 11 s (3×3×3 k-mesh) to 48 s (5×5×5 k-mesh) on 16 vCPUs (AMD EPYC), summing to 74 s.", "PBEsol+U search for the lowest filling of the orbitals (48 atoms, 2×2×2 k-mesh, spin-polarised, light settings): 2.0 min on 16 vCPUs (AMD EPYC).", "PBEsol+U single point, 2 runs (48 atoms, 3×3×3 k-mesh, spin-polarised): 6.2 to 6.6 min each on 16 vCPUs (AMD EPYC).", "PBEsol+U relaxation (48 atoms, 3×3×3 k-mesh, spin-polarised, 6 steps): 24 s on 16 vCPUs (AMD EPYC).", "PBEsol+U single point with band energies, 4 runs (48 atoms, 5×5×5 k-mesh, spin-polarised): from 49 s (bands at 15 k-points) to 1.9 min (bands at 60 k-points) on 16 vCPUs (AMD EPYC), summing to 5.5 min.", "PBEsol+U DFPT permittivity and Born charges with their ground state (48 atoms, 4×4×4 k-mesh, further k-points of its own for the field's response, spin-polarised): 6.1 min on 16 vCPUs (AMD EPYC).", "phono3py and FourPhonon, phonon Boltzmann transport with three-phonon scattering and randomly sampled four-phonon processes, after a fit of force constants to given forces (48 atoms, 125 three-phonon q-points): 3.9 min on 16 vCPUs (AMD EPYC).", "Together these used 21 vCPU-hours."]}}